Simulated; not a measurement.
{"formula": "C18H24Br4I2S8", "space_group": "C2/m", "property": "refractive index and optical absorption", "method": {"name": "r²SCAN+rVV10 by independent particles, moved to HSE06's gap, without excitons, local fields, phonons or spin–orbit coupling", "program": "dft", "known_error": "In our tests on three crystals of molecules or rare-gas atoms the refractive index was 6 to 9% too high, partly because their relaxed cells are denser than the measured ones."}, "notes": ["Local fields, which are strong in a molecule or a molecular ion, would lower the index most along its bonds, and can halve the birefringence. If p, d or f levels of I form a band edge, spin–orbit coupling mixes them, which can brighten a weak or forbidden transition, though not one that parity forbids, and can shrink the spread between polarisations.", "The onsets rest on HSE06's gap, which is too narrow in such crystals, and leave out excitons, which lower a real edge and so take back much of that error, or reverse it. In our two tests, that gap lay 0.3 and 0.4 eV above the measured edge of absorption.", "Coordinates of k are in the reciprocal axes of the conventional cell."], "caution": "Some of these results are doubtful; see the notes after them.", "structure": {"cell": {"a": 13.326, "b": 18.848, "c": 6.181, "beta": 98.16}, "sites": [["C", "4g", 0, 0.0373, 0], ["C", "8j", 0.0417, 0.1686, 0.0811], ["C", "8j", 0.0577, 0.3139, 0.0244], ["C", "8j", 0.112, 0.3226, 0.8245], ["C", "8j", 0.1056, 0.3992, 0.7437], ["H", "8j", 0.0275, 0.4176, 0.7017], ["H", "8j", 0.0799, 0.3582, 0.136], ["H", "8j", 0.0798, 0.2859, 0.6958], ["H", "8j", 0.144, 0.4347, 0.8691], ["H", "8j", 0.1429, 0.4046, 0.5984], ["H", "8j", 0.1915, 0.3078, 0.8686], ["S", "8j", 0.0863, 0.0861, 0.1683], ["S", "8j", 0.1066, 0.2403, 0.2032], ["I", "4i", 0.2103, 0, 0.6771], ["Br", "8j", 0.2011, 0.1434, 0.6662]], "relaxed_in": "r²SCAN+rVV10", "starting_structure": "a measured one from the Crystallography Open Database"}, "values": {"refractive_index_at_long_wavelengths": 2.39, "electronic_permittivity": 5.69, "refractive_index_at_589_nm": 1.97, "refractive_index_at_589_nm_by_polarisation": {"at 39° from a": 1.73, "along b": 2.07, "at 47° from c": 2.1}, "birefringence_at_long_wavelengths": 1.487, "birefringence_at_589_nm": 0.368, "abbe_number": null, "onset_of_direct_absorption_at_1_per_μm_eV": 1.02, "onset_above_band_gap_eV": 0.12, "onset_of_direct_absorption_at_10_per_μm_eV": 1.05, "direct_absorption_at_589_nm_per_μm": 0.014, "efficiency_of_an_ideal_solar_cell_0.5_μm_thick_by_direct_absorption_percent": 11.7}, "ground_state": {"method": "r²SCAN+rVV10", "program": "dft", "energy_above_hull_meV_per_atom": 103, "magnetic_order": "none"}, "notes_on_the_results": {"notes": ["Every transition is moved up by 0.34 eV, which makes the least direct gap 1.02 eV, as in HSE06. The band gap in HSE06 is 0.90 eV, and without phonons nothing is absorbed between the two.", "The transition across r²SCAN+rVV10's least direct gap, at the zone-boundary point k = (0, 1, 0.5), is weak: its Kane energy 2|p|²/m is 0.35 eV, as a mean over polarisations. The first transition at that point whose mean Kane energy is 1 eV or more lies 3.01 eV higher. But absorption is strong just above that gap, so the transition across the least direct gap doesn't describe the edge.", "Some polarisation reaches 1 per μm at 1.02 eV, but from 1.89 to 2.47 eV none does, and only at 2.59 eV do they all. The first polarisation lies along b and the last at 4° from c, 90° apart. In between, the strongest absorption falls back to 0.01 per μm, at 2.16 eV.", "Up to 8 eV, the mean ε₂, smoothed by 0.1 eV, has peaks of 10 at 1.1 eV, 0.52 at 2.7 eV, 9.4 at 4.2 eV and 2.5 at 5.0 eV.", "Light of 589 nm lies above the direct gap, so the index there is the real part of a complex one, which we haven't tested and which can change fast with the wavelength. The mean index rises by 0.3290 from 656 to 486 nm, for an Abbe number of 3.0, which doesn't count, since the crystal absorbs at or near those wavelengths.", "Sunlight (AM1.5G) offers 52.1 mA/cm² above the band gap of 0.90 eV, of which a film 500 nm thick on a mirror, with no reflection at its front, absorbs 21.5 by direct transitions. With only the radiative loss of a perfect absorber with that gap, a film's efficiency would be 11.7%.", "A weaker band lies below the main absorption, and the onset at 1 per μm may be either's.", "The remaining notes are on the crystal's structure and ground state.", "In our tests on crystals of molecules, so narrow a gap in r²SCAN+rVV10 was typically 25 to 40% narrower than HSE06's, which may itself be too narrow."]}, "run_times": {"this_property": ["HSE06 single point with band energies (56 atoms, 16 k-points, bands at 2 k-points): 75 s on 32 vCPUs (Intel Xeon).", "r²SCAN+rVV10 single point with independent-particle optics (56 atoms, 45 k-points, 268 bands, k·p interpolation between the k-points): 68 s on 16 vCPUs (Intel Xeon).", "r²SCAN+rVV10 single point with independent-particle optics (56 atoms, 45 k-points, 1 k-point for the optics, 71 empty bands): 28 s on 16 vCPUs (AMD EPYC).", "Together these used 66 vCPU-minutes."]}}